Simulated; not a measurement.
{"property": "hyperfine couplings of a paramagnetic defect, as ESR and ENDOR would see them", "host": "wurtzite GaN", "formula": "GaN", "defect": "Sn on a site of Ga next to a vacancy of Ga", "symbol": "Sn_Ga–v_Ga", "charge": -1, "spin_S": "1/2", "method": "Every coupling is calculated by DFT, and not measured, in the plane-wave PAW program VASP 6.6.1 (a patched build), with the tensors as in Szász, Hornos, Marsman and Gali (Phys. Rev. B 88, 075202). Each is under its method's name: the screened hybrid HSE06; DD-PBE0, an unscreened hybrid with a share of 1/ε∞ = 0.184 of exact exchange (with ε∞ from r²SCAN in our DFT code); the meta-GGA r²SCAN; or the GGA PBEsol. With less exact exchange a trapped carrier tends to spread further. The cell has 156 sites, on r²SCAN's lattice from our DFT code, with the Γ point alone, a cutoff of 405 eV and the PAW files Ga_d_GW, N and Sn_d_GW. The starting structure and the spin came from an earlier search over sites, shapes and spins, in r²SCAN and HSE06 in our DFT code. HSE06 relaxed it at that spin, aiming at forces under 0.05 eV/Å. Each method was then made self-consistent at that one structure and spin, from HSE06's orbitals. To show the one k-point's error, which is probably smaller in the hybrids, PBEsol was also run on a 2×2×2 Monkhorst–Pack mesh. The contact term includes VASP's perturbative term for the core's polarisation at N, which VASP finds with a GGA's potential in every method. It leaves out the frozen core's polarisation at Ga and Sn. The calculation is scalar-relativistic, with no spin–orbit coupling, and so has no g shift and no orbital term. It has no vibrations either. Nuclear spins, moments and abundances are from EasySpin's table, after Stone (IAEA INDC(NDS)-0658 and 0650).", "lab_check": "For nuclei other than transition-metal guests' own, the method passed its check against 73 measured couplings of 45 centres: HSE06's median error in a coupling's size was 7%, with 65 within 30%. DD-PBE0's was 7%, r²SCAN's 10% and PBEsol's 19%. HSE06's median error in 16 measured quadrupole couplings' sizes was 8%, and 58 of 71 centres had the point group of their source's model. Signs weren't checked, and many of the measured values were read from abstracts or from others' tables. Another 8 measured centres have no finished calculation.", "known_error": "In tests in HSE06 on a few centres, the largest coupling of the atom with the most spin changed by up to 7% in a cell twice as large (5 centres, in SiC, AlN, Si₃N₄ and HfO₂), by up to 3% with a higher cutoff and finer grids (9 centres), and by under 1% when relaxed further (10). In the first two of those tests, weaker couplings changed by up to 11% and 6%. All of those were at the Γ point. For five more centres in smaller cells of InGaZnO₄, In₂O₃ and ZnO, three of them at a mean-value point, the higher cutoff and finer grids changed none by over 4%. In narrower gaps the spin reaches further, and the errors are larger: for Se⁺ in Si, in PBEsol, 512 sites on a mesh changed the nearest Si's coupling by about 20%, and a weaker one by over a factor of two. Each PAW file was tested on a few small radicals or free ions, against all-electron X2C in PySCF in the same functional, with the coupling's operator by our own code. Each isotope below has VASP's error in a for the worst test with s-like spin, and for the worst with pure p or d spin, whose a comes from polarisation alone, where there was such a test. Those errors are percentages of the all-electron HSE06 value, and a positive one lies on the side away from zero. With p or d spin, much of r²SCAN's and PBEsol's difference from HSE06 in a is this error in the core's treatment, so b and the atoms' spins compare the functionals more fairly. The field gradients weren't tested in that way. Quadrupole couplings of B, Zn, Ga, Ge and In may be somewhat off. Searching 61 defects again, with three times the random moves, found a lower state at 7 of their 183 stable charges (4%).", "definitions": "Couplings are for H = S·A·I, with the state's whole spin S, and include the sign of the isotope's magnetic moment. The isotropic part a is the contact term. The axial part b is half of the dipolar principal value of largest size, so an axial tensor has a + 2b along its axis and a − b across it. At g = 2, 28.0 MHz splits a line by 1 mT. Vzz is the electric field gradient's principal value of largest size, and η is |Vxx − Vyy|/|Vzz|. In the methods other than HSE06, b and Vzz are from the principal values whose axes lie nearest to HSE06's. An atom's spin is the net spin, in electrons, of all the space that is nearer to it than to any other atom, so a vacancy's is shared among its neighbours. The parts by angular momentum are those within its PAW sphere, which misses much of a diffuse orbital and can take in some of a neighbour's. Places are in Å from the defect's middle. They and the axes are in the Cartesian frame of the primitive cell below. A small v is a vacancy.", "structure_in_HSE06": {"in_words": "One Sn lies on a 4-fold site of Ga, with 4 N at 1.96 to 2.11 Å. A 4-fold site of Ga is empty, 3.04 Å from the Sn.", "atoms_as_element_x_y_z_spin": ["Sn 0.76 -0.44 1.24 0.00", "N -0.90 0.50 0.82 0.01", "N 2.50 0.49 0.68 0.00", "N 0.83 -2.42 0.69 0.00", "N -0.78 2.43 -1.92 0.02", "N 0.96 -0.57 -1.88 0.01", "N 0.83 -0.48 3.35 0.00", "N -2.58 -0.60 -1.96 0.86"]}, "spin_on_all_atoms_by_element": {"HSE06": {"Ga": -0.01, "N": 1.01, "Sn": 0.0}, "DD-PBE0": {"Ga": -0.01, "N": 1.01, "Sn": 0.0}, "r²SCAN": {"Ga": -0.02, "N": 1.02, "Sn": 0.0}, "PBEsol": {"Ga": 0.01, "N": 0.99, "Sn": 0.0}, "PBEsol on the mesh": {"Ga": 0.01, "N": 0.99, "Sn": 0.0}}, "isotopes": {"¹¹⁹Sn": {"I": "1/2", "γ/2π_MHz/T": -15.966, "natural_abundance_percent": 8.59, "tests_on_radicals": {"with s-like spin": {"all_electron_a_in_HSE06_MHz": -4108, "VASP's_error_percent": {"HSE06": -2, "r²SCAN": -3, "PBEsol": 4}}, "with pure p spin": {"all_electron_a_in_HSE06_MHz": -1134, "VASP's_error_percent": {"HSE06": -9, "r²SCAN": -22, "PBEsol": 8}}, "VASP's_error_in_b_in_HSE06_percent": 0}}, "¹⁴N": {"I": "1", "γ/2π_MHz/T": 3.078, "Q_barn": 0.02044, "natural_abundance_percent": 99.632, "tests_on_radicals": {"with s-like spin": {"all_electron_a_in_HSE06_MHz": 127, "VASP's_error_percent": {"HSE06": 2, "r²SCAN": 13, "PBEsol": 5}}, "with pure p spin": {"all_electron_a_in_HSE06_MHz": 26.2, "VASP's_error_percent": {"HSE06": 6, "r²SCAN": 67, "PBEsol": 22}}, "VASP's_error_in_b_in_HSE06_percent": 3}}, "⁶⁹Ga": {"I": "3/2", "γ/2π_MHz/T": 10.248, "Q_barn": 0.171, "natural_abundance_percent": 60.108, "tests_on_radicals": {"with s-like spin": {"all_electron_a_in_HSE06_MHz": 1783, "VASP's_error_percent": {"HSE06": -1, "r²SCAN": -3, "PBEsol": 0}}, "with pure p spin": {"all_electron_a_in_HSE06_MHz": -310, "VASP's_error_percent": {"HSE06": 22, "r²SCAN": 31, "PBEsol": 5}}, "VASP's_error_in_b_in_HSE06_percent": -2}}}, "about_the_shells": "No symmetry was imposed on the runs. The approximate point group has those of the crystal's operations that keep the nearby atoms within 0.07 Å (0.2 Å in a flexible network, if its bonds match), and the main spins and their couplings within 15%, in HSE06 or on a mesh if one was run. Spins and tensors are averaged over it, since the supercell and its k-point often have less symmetry than the defect. Where they split like nuclei by more than that, the group found is too low. A shell is the nuclei of one element that lie about as far from the defect's middle and whose principal values match within about 5% of the largest, by symmetry or by chance. Its values are their mean, and its place, neighbours and axis are those of one of them. Only the defect's own atoms, those with the most spin and the most strongly coupled are given, and none that lies nearly as close to the defect's image in the next cell. The values are for one frozen structure, whose spin can be gathered on fewer atoms than ESR finds. A real centre that hops or tunnels between like distortions shows their average, and one on another of the host's sites may differ.", "approximate_point_group": "C1", "shells": [{"nucleus": "¹¹⁹Sn", "count": 1, "role": "the defect's own", "place_Å": "0.76 -0.44 1.24", "from_the_nearest_atom_with_the_most_spin_Å": 4.63, "neighbours": "4 N at 1.96 to 2.11 Å", "spin_on_each_atom": {"HSE06": 0.0, "DD-PBE0": 0.0, "r²SCAN": 0.0, "PBEsol": 0.0, "PBEsol on the mesh": 0.0}, "isotropic_a_MHz": {"HSE06": 7.95, "DD-PBE0": 8.55, "r²SCAN": 11.8, "PBEsol": 6.89, "PBEsol on the mesh": 8.29}, "axial_b_MHz": {"HSE06": -0.38, "DD-PBE0": -0.44, "r²SCAN": -0.47, "PBEsol": -0.3, "PBEsol on the mesh": -0.28}, "principal_values_in_HSE06_MHz": [8.64, 8.01, 7.2]}, {"nucleus": "¹⁴N", "count": 1, "role": "the one with the most spin in HSE06", "place_Å": "-2.58 -0.60 -1.96", "neighbours": "3 Ga at 1.92 to 1.93 Å", "spin_on_each_atom": {"HSE06": 0.86, "DD-PBE0": 0.831, "r²SCAN": 0.801, "PBEsol": 0.625, "PBEsol on the mesh": 0.624}, "spin_in_its_sphere_in_HSE06": {"s": 0.024, "p": 0.548}, "isotropic_a_MHz": {"HSE06": 38.2, "DD-PBE0": 34.9, "r²SCAN": 61.2, "PBEsol": 23.4, "PBEsol on the mesh": 23.7}, "core's_part_of_a_in_HSE06_MHz": -39.8, "axial_b_MHz": {"HSE06": 39.1, "DD-PBE0": 38.1, "r²SCAN": 37.1, "PBEsol": 28.3, "PBEsol on the mesh": 28.3}, "principal_values_in_HSE06_MHz": [116, -0.97, -0.9], "axis_of_b_in_HSE06": "0.82 0.48 0.32", "quadrupole_coupling_eQVzz/h_MHz": {"HSE06": 4.19, "DD-PBE0": 3.98, "r²SCAN": 3.68, "PBEsol": 2.17, "PBEsol on the mesh": 2.15}, "η_in_HSE06": 0.02}, {"nucleus": "⁶⁹Ga", "count": 1, "place_Å": "-2.33 -2.35 -1.21", "from_the_nearest_atom_with_the_most_spin_Å": 1.92, "neighbours": "4 N at 1.92 to 1.96 Å", "spin_on_each_atom": {"HSE06": -0.004, "DD-PBE0": -0.004, "r²SCAN": -0.006, "PBEsol": -0.001, "PBEsol on the mesh": -0.001}, "spin_in_its_sphere_in_HSE06": {"s": -0.006, "p": -0.011, "d": 0.009}, "isotropic_a_MHz": {"HSE06": -105, "DD-PBE0": -101, "r²SCAN": -107, "PBEsol": -80.6, "PBEsol on the mesh": -78.3}, "axial_b_MHz": {"HSE06": 1.22, "DD-PBE0": 1.1, "r²SCAN": 1.17, "PBEsol": 1.18, "PBEsol on the mesh": 1.09}, "principal_values_in_HSE06_MHz": [-107, -106, -103], "axis_of_b_in_HSE06": "0.82 -0.21 0.53", "quadrupole_coupling_eQVzz/h_MHz": {"HSE06": 12.3, "DD-PBE0": 12.2, "r²SCAN": 12.0, "PBEsol": 11.7, "PBEsol on the mesh": 11.6}, "η_in_HSE06": 0.44}, {"nucleus": "⁶⁹Ga", "count": 1, "place_Å": "-3.97 0.49 -1.21", "from_the_nearest_atom_with_the_most_spin_Å": 1.92, "neighbours": "4 N at 1.92 to 1.96 Å", "spin_on_each_atom": {"HSE06": -0.005, "DD-PBE0": -0.004, "r²SCAN": -0.006, "PBEsol": -0.002, "PBEsol on the mesh": -0.002}, "spin_in_its_sphere_in_HSE06": {"s": -0.006, "p": -0.011, "d": 0.009}, "isotropic_a_MHz": {"HSE06": -103, "DD-PBE0": -98.3, "r²SCAN": -103, "PBEsol": -78.7, "PBEsol on the mesh": -77.8}, "axial_b_MHz": {"HSE06": 1.14, "DD-PBE0": 1.02, "r²SCAN": 1.2, "PBEsol": 1.27, "PBEsol on the mesh": 1.17}, "principal_values_in_HSE06_MHz": [-104, -104, -101], "axis_of_b_in_HSE06": "0.36 0.77 0.53", "quadrupole_coupling_eQVzz/h_MHz": {"HSE06": 13.7, "DD-PBE0": 13.7, "r²SCAN": 13.4, "PBEsol": 13.1, "PBEsol on the mesh": 13.0}, "η_in_HSE06": 0.37}, {"nucleus": "⁶⁹Ga", "count": 1, "place_Å": "-2.33 -0.46 -3.87", "from_the_nearest_atom_with_the_most_spin_Å": 1.93, "neighbours": "4 N at 1.92 to 1.95 Å", "spin_on_each_atom": {"HSE06": -0.003, "DD-PBE0": -0.002, "r²SCAN": -0.005, "PBEsol": 0.0, "PBEsol on the mesh": 0.0}, "spin_in_its_sphere_in_HSE06": {"s": -0.005, "p": -0.011, "d": 0.011}, "isotropic_a_MHz": {"HSE06": -97.2, "DD-PBE0": -93.0, "r²SCAN": -99.2, "PBEsol": -74.9, "PBEsol on the mesh": -74.0}, "axial_b_MHz": {"HSE06": 3.2, "DD-PBE0": 3.13, "r²SCAN": 3.01, "PBEsol": 2.88, "PBEsol on the mesh": 2.85}, "principal_values_in_HSE06_MHz": [-102, -98.6, -90.8], "axis_of_b_in_HSE06": "0.74 0.43 -0.51", "quadrupole_coupling_eQVzz/h_MHz": {"HSE06": -14.2, "DD-PBE0": -14.1, "r²SCAN": -13.7, "PBEsol": -13.6, "PBEsol on the mesh": -13.6}, "η_in_HSE06": 0.61}, {"nucleus": "¹⁴N", "count": 1, "place_Å": "-3.95 -3.24 -1.87", "from_the_nearest_atom_with_the_most_spin_Å": 2.97, "neighbours": "4 Ga at 1.94 to 1.96 Å", "spin_on_each_atom": {"HSE06": 0.036, "DD-PBE0": 0.038, "r²SCAN": 0.04, "PBEsol": 0.042, "PBEsol on the mesh": 0.04}, "spin_in_its_sphere_in_HSE06": {"s": 0.002, "p": 0.026}, "isotropic_a_MHz": {"HSE06": 5.12, "DD-PBE0": 4.83, "r²SCAN": 5.69, "PBEsol": 4.09, "PBEsol on the mesh": 4.36}, "core's_part_of_a_in_HSE06_MHz": -1.94, "axial_b_MHz": {"HSE06": 2.07, "DD-PBE0": 2.18, "r²SCAN": 2.29, "PBEsol": 2.24, "PBEsol on the mesh": 2.14}, "principal_values_in_HSE06_MHz": [9.26, 3.05, 3.05], "axis_of_b_in_HSE06": "0.58 0.82 0.04", "quadrupole_coupling_eQVzz/h_MHz": {"HSE06": -0.05, "DD-PBE0": -0.06, "r²SCAN": -0.06, "PBEsol": -0.07, "PBEsol on the mesh": -0.07}}, {"nucleus": "¹⁴N", "count": 1, "place_Å": "-5.55 -0.47 -1.87", "from_the_nearest_atom_with_the_most_spin_Å": 2.97, "neighbours": "4 Ga at 1.94 to 1.96 Å", "spin_on_each_atom": {"HSE06": 0.034, "DD-PBE0": 0.036, "r²SCAN": 0.037, "PBEsol": 0.037, "PBEsol on the mesh": 0.038}, "spin_in_its_sphere_in_HSE06": {"s": 0.002, "p": 0.025}, "isotropic_a_MHz": {"HSE06": 5.09, "DD-PBE0": 4.8, "r²SCAN": 5.48, "PBEsol": 3.88, "PBEsol on the mesh": 4.04}, "core's_part_of_a_in_HSE06_MHz": -1.81, "axial_b_MHz": {"HSE06": 1.95, "DD-PBE0": 2.03, "r²SCAN": 2.1, "PBEsol": 1.98, "PBEsol on the mesh": 2.02}, "principal_values_in_HSE06_MHz": [8.98, 3.14, 3.14], "axis_of_b_in_HSE06": "0.99 0.11 0.05", "quadrupole_coupling_eQVzz/h_MHz": {"HSE06": 0.06, "DD-PBE0": 0.05, "r²SCAN": 0.06, "PBEsol": 0.08, "PBEsol on the mesh": 0.07}}, {"nucleus": "⁶⁹Ga", "count": 1, "place_Å": "-5.53 -2.31 -1.24", "from_the_nearest_atom_with_the_most_spin_Å": 3.48, "neighbours": "4 N at 1.95 Å", "spin_on_each_atom": {"HSE06": -0.001, "DD-PBE0": -0.001, "r²SCAN": -0.002, "PBEsol": -0.001, "PBEsol on the mesh": -0.001}, "spin_in_its_sphere_in_HSE06": {"p": -0.001}, "isotropic_a_MHz": {"HSE06": -7.3, "DD-PBE0": -7.53, "r²SCAN": -8.74, "PBEsol": -8.8, "PBEsol on the mesh": -8.96}, "axial_b_MHz": {"HSE06": 0.47, "DD-PBE0": 0.46, "r²SCAN": 0.49, "PBEsol": 0.41, "PBEsol on the mesh": 0.41}, "principal_values_in_HSE06_MHz": [-7.95, -7.58, -6.37], "axis_of_b_in_HSE06": "0.84 0.49 -0.21", "quadrupole_coupling_eQVzz/h_MHz": {"HSE06": 2.14, "DD-PBE0": 2.1, "r²SCAN": 2.13, "PBEsol": 2.13, "PBEsol on the mesh": 2.25}, "η_in_HSE06": 0.63}], "agreement_between_methods": {"about": "Each is against HSE06. The overlap is 1 − Σ|s − s′|/Σ(|s| + |s′|) over all atoms, and is 1 where their spins are the same. The counts and the mean are over the shells above that have a principal value of 5 MHz or more in HSE06, and the mean is of the changes' sizes, in the principal value whose axis lies nearest to that of HSE06's largest.", "DD-PBE0": {"overlap_of_the_atoms'_spins": 0.97, "shells_with_the_same_sign_of_a": "8 of 8", "same_strongest_shell": true, "mean_change_in_the_largest_principal_value_percent": 4}, "r²SCAN": {"overlap_of_the_atoms'_spins": 0.94, "shells_with_the_same_sign_of_a": "8 of 8", "same_strongest_shell": true, "mean_change_in_the_largest_principal_value_percent": 13}, "PBEsol": {"overlap_of_the_atoms'_spins": 0.77, "shells_with_the_same_sign_of_a": "8 of 8", "same_strongest_shell": false, "mean_change_in_the_largest_principal_value_percent": 19}}, "host_crystal": {"space_group": "P6_3mc", "primitive_cell_Å": ["3.1839 0.0000 0.0000", "-1.5920 2.7574 0.0000", "0.0000 0.0000 5.1846"], "supercell_matrix": [[3, -1, 1], [-2, -3, 2], [1, -2, -2]], "nearest_image_Å": 12.6}, "run_times": ["a rough start in PBEsol or PBEsol+U, an HSE06 relaxation, and the couplings in HSE06 and then in the three other methods, and in PBEsol on a mesh, in VASP (155 atoms): 6,139 s on 32 vCPUs (Intel Xeon)."]}